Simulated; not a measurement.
{"formula": "NpZr2F11", "space_group": "Ibam", "property": "relaxed structure and formation energy", "method": {"name": "r²SCAN+U (U = 1 eV on Np)", "program": "dft", "known_error": "On 18 oxides and halides of Np and Pu in our tests, each left out of the fit of its elements' energies, it missed measured formation enthalpies by 0.04 eV per atom on average, but, partly against estimated enthalpies, it put some halides 0.05 to 0.27 too low."}, "notes": ["A learned potential took the relaxation's first steps, and DFT finished it. No distortion of lower symmetry was looked for, except any that an order of spins or orbitals brings, so the crystal may be unstable against one.", "The values with spin–orbit coupling rest on a further run, with no atom moved and the spins started along c. All the others leave it out.", "The hull is built from a list of measured and predicted phases of these elements, in the same method. Most of those were relaxed by a learned potential and then loosely by DFT, which in a few left the potential's cell as it was.", "The energies of the metals with a U, and of O₂, F₂ and Cl₂, each have a shift that is fitted to measured formation enthalpies.", "In our tests on halides, partly against estimated enthalpies, the method favoured trivalent Np too much, by up to 0.25 eV per atom, which bears on the energy above the hull.", "A label such as F1 counts that element's sites, in the structure's order.", "The formation energy is relative to Np's fitted energy, ω-Zr (not its usual form) and F₂'s fitted energy.", "Our list of phases has no other structure of this formula, so none was compared.", "The moments on neptunium are the spins alone, without the orbital moment, which opposes the spin and is usually as large or larger. The real moments on neptunium, and their order, may be quite different, or they may vanish.", "Neptunium has no stable isotope, so this crystal is radioactive.", "The formation energy isn't corrected for spin–orbit coupling.", "In our tests on NpO₂ and PuO₂, the gap in r²SCAN+U was 0.9 to 1.4 eV too narrow (against the measured gaps in McCleskey et al., J. Appl. Phys. 113, 013515, 2013).", "With spin–orbit coupling a gap in r²SCAN+U is usually too narrow, so it needn't be nearer the real one than the gap without.", "r²SCAN+U can choose the wrong magnetic order, or give one to a crystal that really has none."], "caution": "Some of these results are doubtful; see the notes after them.", "structure": {"cell": {"a": 7.811, "b": 10.13, "c": 11.032}, "sites": [["Np", "4a", 0, 0, 0.25], ["Zr", "8j", 0.1322, 0.3195, 0], ["F", "4d", 0.5, 0, 0], ["F", "8j", 0.1301, 0.7198, 0], ["F", "16k", 0.1031, 0.186, 0.1362], ["F", "16k", 0.2369, 0.0771, 0.3712]], "relaxed_in": "r²SCAN+U (U = 1 eV on Np)", "before_relaxation": {"source": "a calculated one from the Alexandria database", "space_group": "Ibam", "cell": {"a": 7.905, "b": 10.218, "c": 11.082}, "sites": [["Np", "4a", 0, 0, 0.25], ["Zr", "8j", 0.1338, 0.3187, 0], ["F", "4d", 0.5, 0, 0], ["F", "8j", 0.1285, 0.7194, 0], ["F", "16k", 0.1038, 0.1823, 0.1364], ["F", "16k", 0.2351, 0.0787, 0.369]]}}, "values": {"formation_energy_eV_per_atom": -4.084, "energy_above_hull_meV_per_atom": 20, "band_gap_eV": 2.29, "gap_is_direct": false, "least_direct_gap_eV": 2.3, "density_g_per_cm3": 4.78, "volume_Å3_per_atom": 15.59, "magnetic_order": "ferromagnetic", "kind_of_order_is_decided_in_this_method": false, "net_moment_μB_per_formula_unit": 4.0, "band_gap_with_spin_orbit_eV": 1.88, "dimensions_of_bonding": 3, "is_polar": false, "nearest_neighbours_Å": {"Zr–F": 2.03, "Np–F": 2.4}, "neighbours": {"Np": "8 F (4 at 2.40 and 4 at 2.41 Å) [NpF₈ square antiprism]", "Zr": "7 F at 2.03 to 2.11 Å", "F1": "2 Zr at 2.10 Å (180° apart)", "F2": "2 Zr at 2.09 and 2.11 Å (162° apart)", "F3": "1 Zr at 2.03 Å and 1 Np at 2.40 Å", "F4": "1 Zr at 2.04 Å and 1 Np at 2.41 Å"}, "lowest_mixture_of_other_formulas": [{"formula": "ZrF4", "space_group": "P2_1/c", "share_of_atoms": 0.714, "formation_energy_eV_per_atom": -4.062, "structure_is_from": "the Materials Project"}, {"formula": "NpF3", "space_group": "P6_3cm", "share_of_atoms": 0.286, "formation_energy_eV_per_atom": -4.209, "structure_is_by_analogy": true}], "energy_above_that_mixture_meV_per_atom": 20}, "notes_on_the_results": {"notes": ["Another state ties with parallel spins, which are shown by convention.", "The lowest orders that were compared lie within 1 meV per magnetic atom of each other, so in this method the crystal would order only below about 10 K, if at all, unless other pairs of spins couple more strongly.", "Through its 8 F, Np shares corners with 8 Zr. Through its 7 F, Zr shares corners with 4 Np and 3 Zr.", "The relaxed crystal is itself among the listed phases, one from Alexandria.", "The magnetic order is undecided, since the lowest states are too close to rank with confidence.", "An order of the f orbitals shifts atoms by up to 0.02 Å, which is averaged out in the structure that is given.", "Occupations of the f shells' natural orbitals, out of 1 for each spin, with U = 1 eV on Np: Np, majority 1.00 × 2, 0.99 × 2, 0.03, 0.02 × 2 and minority 0.03, 0.02 × 2, 0.01 × 4. These 5f orbitals are found without spin–orbit coupling, which would mix them, so the real states are combinations of them.", "The electrons with a U may settle in several states, and this is the lowest that a search found in this cell. The orbitals with a U have less symmetry than the starting structure, and the atoms were free to follow.", "The band gap runs from the top of the valence bands at the zone-boundary point k = (0, 0, 1) in the majority spin to the bottom of the conduction bands at Γ in the other. The least direct gap within one spin lies at the zone-boundary point k = (0, 0, 1). Here k is in the reciprocal axes of the conventional cell."]}, "run_times": {"relaxation_and_ground_state": ["The learned potential PET-OMat, first guess at the structure, which DFT may not use (28 atoms): 8 s on 4 vCPUs (AMD EPYC).", "r²SCAN+U single point, 9 runs (28 atoms, spin-polarised): from 54 s (16 k-points, light settings) to 3.6 min (3×3×3 k-mesh) on 4 vCPUs (Intel Xeon), summing to 19 min.", "r²SCAN+U single point, 6 runs (spin-polarised, light settings): from 37 s (28 atoms, 3×3×3 k-mesh) to 89 s (56 atoms, 16 k-points) on 16 vCPUs (Intel Xeon), summing to 6.8 min.", "r²SCAN+U search for the lowest filling of the orbitals, 3 runs (28 atoms, 2×2×2 k-mesh, spin-polarised, light settings): 62 s to 6.8 min each on 4 vCPUs (Intel Xeon), summing to 13 min.", "r²SCAN+U relaxation, 5 runs (28 atoms, spin-polarised): from 1.7 min (3×3×3 k-mesh, 2 steps) to 7.3 min (96 k-points, 2 steps) on 16 vCPUs (Intel Xeon), summing to 21 min.", "r²SCAN+U single point with band energies, 3 runs (28 atoms, spin-polarised): from 55 s (16 k-points, bands at 11 k-points) to 3.7 min (96 k-points, bands at 53 k-points) on 16 vCPUs (Intel Xeon), summing to 6.4 min.", "r²SCAN+U+SOC single point with band energies, 2 runs (28 atoms, 16 k-points): 3.6 min (bands at 11 k-points) and 26 min (with a search for the band edges over many further k-points) on 16 vCPUs (Intel Xeon).", "Together these used 19 vCPU-hours."]}}